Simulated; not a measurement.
{"formula": "Ba2Ce(CO3)3F", "space_group": "P2_1/m", "property": "dielectric response", "method": {"name": "r²SCAN+U (U = 1 eV on Ce) finite displacements for the vibrations and the Born charges, by forces and Berry phases, and HSE06 perturbation theory for the electronic permittivity, at 0 K, in its magnetic order", "program": "dft", "known_error": "In our tests of this method on magnetic insulators in which HSE06 gave a value, most of them with a U, the electronic permittivity was typically 5% from the measured one (12 crystals, whose mean errors reached 10%), and the static one typically 7% (15, many measured at room temperature, whose mean errors reached 21%)."}, "notes": ["Perturbation theory here doesn't take r²SCAN with spin, so the electronic permittivity is HSE06's, on the same structure.", "The indices and the reflectance, at normal incidence, hold well below the gap and above the vibrations, and the polarisability is by Clausius and Mossotti's relation. A single permittivity is a mean over directions, and the single index and the reflectance follow from the mean electronic permittivity. The principal indices are listed lowest first, and the birefringence is their spread.", "Tensors have x along a and y in the plane of a and b, and a Born tensor is that of the atom at its site's listed position, with a row for each direction of the field. An element's sites are numbered in the structure's order.", "The listed frequencies are harmonic, at Γ and transverse, with each degenerate set given once. Stability away from Γ wasn't calculated.", "The remaining notes are on the crystal's structure and ground state.", "In our tests on UO₂, CeO₂ and CeF₃, the gap in r²SCAN+U was about 1 to 3 eV too narrow (against the measured gaps in Chen and Kaltsoyannis, J. Phys. Chem. C 126, 11426, 2022; Lukens et al., Chemical Science, 2023; and Itoh et al., Journal of Luminescence, 2009).", "r²SCAN+U can choose the wrong magnetic order, or give one to a crystal that really has none."], "caution": "The crystal's structure or ground state is in some doubt; see the notes after the results.", "structure": {"cell": {"a": 6.635, "b": 5.103, "c": 13.108, "beta": 102.78}, "sites": [["Ba", "2e", 0.2152, 0.25, 0.4254], ["Ba", "2e", 0.2747, 0.25, 0.0841], ["Ce", "2e", 0.2267, 0.25, 0.7391], ["C", "2e", 0.6679, 0.25, 0.3709], ["C", "2e", 0.7463, 0.25, 0.0729], ["C", "2e", 0.7861, 0.25, 0.7735], ["O", "2e", 0.6103, 0.25, 0.7984], ["O", "2e", 0.8082, 0.25, 0.3159], ["O", "2e", 0.8658, 0.25, 0.0092], ["O", "4f", 0.1206, 0.5336, 0.237], ["O", "4f", 0.3212, 0.5315, 0.8976], ["O", "4f", 0.4017, 0.5302, 0.6049], ["F", "2e", 0.983, 0.25, 0.5718]], "relaxed_in": "r²SCAN+U (U = 1 eV on Ce)", "starting_structure": "a measured one from the Crystallography Open Database"}, "values": {"static_permittivity": 9.89, "electronic_permittivity": 2.86, "ionic_permittivity": 7.03, "refractive_index": 1.69, "principal_refractive_indices": [1.594, 1.733, 1.739], "birefringence": 0.146, "reflectance_below_the_gap": 0.066, "electronic_polarisability_Å3_per_formula_unit": 19.7, "static_permittivity_tensor": [[9.42, 0, -0.98], [0, 11.6, 0], [-0.98, 0, 8.62]], "electronic_permittivity_tensor": [[2.93, 0, -0.19], [0, 3.0, 0], [-0.19, 0, 2.64]], "born_charges_e": [{"site": "Ba1", "mean": 2.75, "tensor": [[2.75, 0, -0.12], [0, 2.54, 0], [-0.02, 0, 2.95]]}, {"site": "Ba2", "mean": 2.69, "tensor": [[2.76, 0, -0.03], [0, 2.78, 0], [-0.1, 0, 2.54]]}, {"site": "Ce", "mean": 4.21, "tensor": [[4.31, 0, 0.08], [0, 4.33, 0], [0, 0, 4.01]]}, {"site": "C1", "mean": 2.11, "tensor": [[2.14, 0, -1.17], [0, 3.26, 0], [-1.15, 0, 0.95]]}, {"site": "C2", "mean": 2.33, "tensor": [[2.15, 0, -1.47], [0, 3.45, 0], [-1.56, 0, 1.39]]}, {"site": "C3", "mean": 2.26, "tensor": [[3.44, 0, -0.82], [0, 2.91, 0], [-0.79, 0, 0.44]]}, {"site": "O1", "mean": -1.8, "tensor": [[-3.23, 0, 0.24], [0, -1.23, 0], [0.31, 0, -0.92]]}, {"site": "O2", "mean": -1.62, "tensor": [[-1.87, 0, 0.55], [0, -1.85, 0], [0.53, 0, -1.15]]}, {"site": "O3", "mean": -1.62, "tensor": [[-2.04, 0, 0.66], [0, -1.37, 0], [0.78, 0, -1.44]]}, {"site": "O4", "mean": -1.62, "tensor": [[-1.85, -0.36, 0.34], [-0.28, -2.06, 0.12], [0.34, 0.14, -0.97]]}, {"site": "O5", "mean": -1.76, "tensor": [[-1.34, 0.38, 0.35], [0.35, -2.48, -0.65], [0.33, -0.58, -1.46]]}, {"site": "O6", "mean": -1.6, "tensor": [[-1.41, 0.26, 0.38], [0.24, -2.25, -0.26], [0.39, -0.26, -1.14]]}, {"site": "F", "mean": -1.35, "tensor": [[-1.21, 0, -0.07], [0, -1.23, 0], [-0.12, 0, -1.62]]}], "infrared_active_frequencies_cm-1": [61, 67, 97, 100, 111, 119, 130, 133, 145, 148, 153, 158, 166, 167, 174, 178, 182, 202, 207, 212, 214, 222, 235, 243, 270, 285, 303, 676, 684, 697, 699, 708, 727, 855, 860, 867, 1082, 1092, 1096, 1373, 1427, 1429, 1475, 1478, 1498], "permittivity_that_each_adds": [0.05, 0.02, 0.13, 0.13, 0.05, 0.23, 0.3, 0.49, 0.83, 0.38, 0.0, 0.82, 0.05, 0.6, 0.94, 0.59, 0.0, 0.36, 0.18, 0.0, 0.07, 0.11, 0.14, 0.08, 0.02, 0.02, 0.04, 0.0, 0.0, 0.0, 0.01, 0.01, 0.0, 0.01, 0.0, 0.01, 0.0, 0.0, 0.0, 0.09, 0.13, 0.04, 0.03, 0.04, 0.01], "other_optical_frequencies_cm-1": [55, 67, 82, 82, 84, 97, 107, 116, 122, 129, 140, 150, 153, 157, 160, 168, 181, 181, 187, 188, 202, 212, 217, 223, 224, 253, 258, 273, 290, 306, 676, 680, 697, 697, 709, 726, 856, 861, 867, 1082, 1092, 1097, 1391, 1429, 1446, 1474, 1491, 1509], "highest_polar_longitudinal_frequency_cm-1": 1558}, "measured": ["Measured on Ba2Ce(CO3)3F (zhonghuacerite): refractive index 1.565 (at 589 nm, along c).", "Measured on Ba2Ce(CO3)3F (phase not stated): refractive index 1.728 (at 589 nm, greatest principal value).", "Measured on Ba2Ce(CO3)3F (phase not stated): refractive index 1.724 (at 589 nm, middle principal value)."], "ground_state": {"method": "r²SCAN+U", "program": "dft", "energy_above_hull_meV_per_atom": 0, "magnetic_order": "ferromagnetic", "kind_of_order_is_decided_in_this_method": false}, "notes_on_the_results": {"notes": ["Of the 7.03 that the ions add to the mean permittivity, 0.94 comes from the vibration at 174 cm⁻¹ (kinetic energy 49% O, 19% Ce, 12% Ba and 11% C), 0.83 from that at 145 cm⁻¹ (45% O and 41% F) and 0.82 from that at 158 cm⁻¹ (72% O, 12% Ce and 10% C). The lowest vibration that adds 0.1 or more is at 97 cm⁻¹ (44% Ce and 43% Ba), and adds 0.13. The polar vibrations' mean frequency, weighted by what each adds and taken over inverse squares, is 158 cm⁻¹. That leaves out those under 97 cm⁻¹, which together add only 0.07.", "The lowest optical vibration's kinetic energy is 45% Ce, 25% Ba and 23% O, and the highest one's 72% C and 28% O.", "The structure's symmetry forbids piezoelectricity.", "A comparison in PBEsol, with a U of 4 eV on Ce, on the crystal relaxed again, gave no result. One of its runs stopped before its end. That relaxation, and any run in PBEsol with phonons or Berry phases, count in this record's times, but not in its values.", "The remaining notes are on the crystal's structure and ground state.", "The magnetic order is undecided, since the lowest states are too close to rank with confidence."]}, "run_times": {"this_property": ["r²SCAN+U finite-difference Γ-point phonons with their ground state (32 atoms, 36 k-points, spin-polarised): 1.7 h on 16 vCPUs (Intel Xeon).", "r²SCAN+U single point with Berry-phase polarisation, 59 runs (32 atoms, 90 k-points, spin-polarised): 4.4 to 20 min each on 16 vCPUs, summing to 9.6 h.", "HSE06 single point (32 atoms, 12 k-points, spin-polarised): 14 min on 16 vCPUs (Intel Xeon).", "HSE06 DFPT permittivity and Born charges with their ground state (32 atoms, 12 k-points, spin-polarised): 24 min on 32 vCPUs (Intel Xeon).", "PBEsol+U single point, 2 runs (32 atoms, spin-polarised): 80 s (100 k-points) and 3.2 min (24 k-points) on 16 vCPUs (Intel Xeon).", "PBEsol+U single point (32 atoms, 24 k-points, spin-polarised): 2.1 min on 4 vCPUs (Intel Xeon).", "PBEsol+U search for the lowest filling of the orbitals (32 atoms, 9 k-points, spin-polarised, light settings): 7.7 min on 4 vCPUs (Intel Xeon).", "PBEsol+U relaxation (32 atoms, 24 k-points, spin-polarised, 9 steps): 4.0 min on 16 vCPUs (Intel Xeon).", "PBEsol+U single point with band energies, 2 runs (32 atoms, 100 k-points, spin-polarised): 33 s (bands at 31 k-points) and 3.7 min (bands at 75 k-points) on 16 vCPUs.", "PBEsol+U DFPT Γ-point phonons, permittivity and Born charges with their ground state, unfinished (32 atoms, 24 k-points, spin-polarised): 75 min on 16 vCPUs (Intel Xeon).", "Together these used 222 vCPU-hours."]}}